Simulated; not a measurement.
{"compound": "In(acac)(Me)2", "formula": "C7H13InO2", "g_per_mol": 244.0, "ligands_with_charges_guessed_from_their_bond_lengths": {"acac": "CC(=O)C=C(C)[O-], bound by 2 O", "Me": "[CH3-], bound by 1 C"}, "crystal": "The start is a measured structure (at 293 K, Park et al., 2001, doi:10.1039/b102212l; COD 7204140). As it's used here, it's in P-1 and is made of molecules, with 2 C7H13InO2 in a primitive cell.", "method": "Plane-wave PAW DFT in VASP 6.6.1, at 520 eV, without spin–orbit coupling. rev-vdW-DF2 relaxed the crystal, with its cell and in its starting symmetry unless a mode at Γ proved clearly unstable, and the free molecule. r²SCAN-D4, r²SCAN+rVV10 and, in all but the dearest crystals, PBE0-D4 are single points on those structures. The compound is taken to stay this crystal and to evaporate whole: melting, other crystal forms, the loss of a ligand and decomposition weren't calculated, so a value doesn't show that it can be sublimed. Each molecule is in a cube that keeps it over 9 Å from its images, with a dipole correction. The crystal's k-mesh is 2×2×2 for its energies, in a primitive cell of 7.8×8.2×8.5 Å. PBE0's exact exchange is cut off at 7 Å in both phases. No larger or smaller molecule was tried in the vapour. Every method shares rev-vdW-DF2's harmonic vibrations. The crystal has no thermal expansion or disorder, which overstates the entropy of sublimation and the pressure. The gas is ideal, with one conformer and any mirror image. Above its melting point the real pressure is the liquid's, which is lower. The vibrations come from finite differences, of 0.007 Å in the gas and 0.015 Å in the crystal, in a cell of 184 atoms at one k-point, with Phonopy and no dipole–dipole correction. Imaginary modes count as real, and none as under 8 cm⁻¹. By our own approximation, each group that can turn has a weak further spring, so that its entropy tends to a free rotor's and doesn't grow without limit.", "known_errors": ["In a check against measurements, rev-vdW-DF2 met our marks for enthalpies and temperatures, but missed our mark for changes between like compounds. They're mostly halides, carbonyls, cyclopentadienyls and β-diketonates, with no amide or alkoxide. Some vibrations, single points and gases' shapes were redone after its first scores.", "On 69 measured crystals the enthalpy's mean error was 13% in rev-vdW-DF2, 13% in r²SCAN-D4, 19% in r²SCAN+rVV10 and 11% in PBE0-D4, with biases of +8%, +3%, +17% and +3%. Part of that is the measurements', as two of one compound differ by 13% on average, in the 39 that have several. In rev-vdW-DF2 the change between 92 like pairs was off by 14 kJ/mol (81% of its mean size), with the right sign in 40 of the 53 changes of 10 kJ/mol or more.", "On 29, the kelvins at which a measured pressure is reached were off by 8%, 12%, 8% and 12%, in that order of methods, and the pressures by a mean 1.0, 1.6, 1.0 and 1.7 powers of ten. For the 16 metal-organics, hypothetical packings included, log10 of the calculated pressure over the measured one averaged +1.2, +1.9, +0.1 and +2.4, and 9 M(acac)3's entropies of sublimation were 12 to 20% too high, which r²SCAN+rVV10's high enthalpies offset.", "Hypothetical packings were off by 24% in 25 enthalpies and 15% in 6 temperatures, in rev-vdW-DF2. The worst temperature, ZrBr4's, was off by -44%.", "A second DFT program, our DFT code, repeated 44 early crystals' static energies on the same structures. It differed by a mean 1.5% in r²SCAN+rVV10, but was always lower in rev-vdW-DF2: by 4 to 7% for compounds with carbon, and by up to 18% for halides.", "In small crystals, 680 eV (six tested) or finer grids (five) moved the static energies by 0.6% at most. Another 3 Å on the least vacuum and the mesh's least repeat (eleven) moved them by up to 0.3%, or 2% in SbI3. A larger cell for the vibrations moved six crystals' entropies by up to 1.6%, and their lowest optical modes by up to 7%, but in 39 whose first cell had forces of over 0.04 eV/Å it moved the entropy by up to 6%, and in 17 of those a low mode by 10 to 58%. ", "For a random 30 early molecules of over 35 atoms, a longer search of the gas's shapes, from another seed, gained at most 0.6 kJ/mol (0.3% of the static energy). "], "spin": {"net_unpaired_electrons": "0", "about": "No other spin of the crystal's own molecule was calculated."}, "sublimation": [{"change": "In(acac)(Me)2, crystal → In(acac)(Me)2, gas", "static_energy_kJ_per_mol": {"rev-vdW-DF2": 96.6, "r²SCAN-D4": 97.1, "r²SCAN+rVV10": 107.0, "PBE0-D4": 92.3, "range": "14.7 kJ/mol, 15% of their mean size"}, "enthalpy_at_298_K_kJ_per_mol": {"rev-vdW-DF2": 89.9, "r²SCAN-D4": 90.4, "r²SCAN+rVV10": 100.4, "PBE0-D4": 85.6, "range": "14.8 kJ/mol, 16% of their mean size"}, "entropy_at_298_K_and_1_bar_J_per_mol_K": 222, "zero_point_change_kJ_per_mol": -4.9}], "vapour_pressure_over_the_crystal": {"°C": [0, 25, 50, 100], "log10_Pa": {"r²SCAN-D4": [-0.7, 0.7, 3.9], "r²SCAN+rVV10": [-2.6, -1.0, 0.4, 2.5], "PBE0-D4": [0.2, 1.6, 2.7, 4.6]}, "K_at_which_it_is_133_Pa_(1_Torr)": {"rev-vdW-DF2": 325, "r²SCAN-D4": 327, "r²SCAN+rVV10": 363, "PBE0-D4": 309, "range": "54 K, 16% of their mean size"}}, "parts_of_the_first_static_energy_kJ_per_mol": {"parting_the_rigid_molecules_in_rev-vdW-DF2": 106.9, "their_relaxing_in_the_gas_in_rev-vdW-DF2": -10.3, "the_D4_term_of_r²SCAN-D4": 46.7, "the_D4_term_of_PBE0-D4": 84.6}, "in_rev-vdW-DF2": {"mean_bonds_Å": {"measured": {"In–O": 2.223, "In–C": 2.126}, "relaxed_crystal": {"In–O": 2.271, "In–C": 2.151}, "gas": {"In–O": 2.196, "In–C": 2.155}}, "crystal": {"density_g_per_cm3": 1.797, "short_contacts_between_molecules_Å": {"O···O": 2.84, "C···H": 2.83, "C···C": 3.5, "In···O": 2.6}, "lowest_optical_modes_at_Γ_cm-1": "35 47 48 56 59 66 68 75 79 94 97 101", "space_group": "P-1", "hall_symbol": "-P 1", "cell_Å_and_degrees": [7.754, 8.223, 8.494, 100.629, 112.748, 106.711], "fractional_sites": "In 0.0056 0.7606 0.9972; O 0.9147 0.9163 0.8105; O 0.8730 0.5329 0.7290; C 0.7629 0.6868 0.5201; C 0.8271 0.8615 0.6347; C 0.7844 0.5349 0.5681; C 0.7920 0.0025 0.5504; C 0.6989 0.3595 0.4166; C 0.7530 0.6550 0.0492; C 0.3238 0.8321 0.0745; H 0.6868 0.6651 0.3753; H 0.7176 0.9497 0.4018; H 0.6971 0.0575 0.5935; H 0.9384 0.1163 0.5996; H 0.8242 0.3199 0.4194; H 0.6147 0.3678 0.2825; H 0.5966 0.2535 0.4395; H 0.7967 0.5952 0.1565; H 0.7075 0.7638 0.0907; H 0.6244 0.5495 0.9255; H 0.4066 0.9789 0.1408; H 0.3859 0.7627 0.1672; H 0.3411 0.7906 0.9527"}, "gas": {"In(acac)(Me)2": {"search": "The learned potential OrbMol-v2 relaxed 16 shaken starts, with any groups turned, and no other isomer tried. DFT relaxed the shape that it has in the crystal's start, and the potential's lowest. They ended within 0.3 kJ/mol.", "ligand_atoms_at_bonding_distance": "In has 2 C and 2 O", "dipole_D": 1.47, "symmetry_within_0.3_Å": {"symmetry_number": 2}, "structure_Å": "In -0.024 1.065 0.035; O 1.069 -0.484 -1.073; O -1.045 -0.602 1.037; C 0.055 -2.426 -0.081; C 0.936 -1.756 -0.953; C -0.854 -1.855 0.833; C 1.829 -2.574 -1.853; C -1.709 -2.771 1.676; C -1.486 1.746 -1.393; C 1.409 1.715 1.508; H 0.079 -3.514 -0.117; H 1.630 -2.302 -2.901; H 2.880 -2.316 -1.650; H 1.688 -3.654 -1.724; H -1.520 -3.833 1.476; H -2.770 -2.547 1.488; H -1.521 -2.560 2.740; H -2.283 2.314 -0.893; H -1.018 2.384 -2.154; H -1.922 0.863 -1.879; H 2.178 2.350 1.048; H 0.913 2.279 2.309; H 1.884 0.822 1.934"}}}, "doubts": ["Some of these results are doubtful; see the notes after them."], "notes_on_the_results": {"doubts": ["Free In(acac)(Me)2 has 1 mode under 15 cm⁻¹ in size. Unless it's only a group's turning, such a mode swings too far in the harmonic model, and each may overstate the pressure two to four times."]}, "run_times": ["r²SCAN single point on a molecule, to choose its spin, in VASP (23 atoms): 49 s on 16 vCPUs (AMD EPYC).", "rev-vdW-DF2 relaxation of a crystal and its cell in VASP (46 atoms): 203 s on 16 vCPUs (AMD EPYC).", "rev-vdW-DF2 force constants of a crystal by finite differences in VASP, 3 runs (184 atoms): 4,434 to 4,915 s each on 16 vCPUs (AMD EPYC).", "phonons and free energies from the force constants, in Phonopy (46 atoms): 3 s on 4 vCPUs (Intel Xeon).", "single points on a crystal, up to r²SCAN+rVV10, in VASP (46 atoms): 223 s on 16 vCPUs (AMD EPYC).", "single points on a crystal, up to PBE0, in VASP (46 atoms): 797 s on 16 vCPUs (AMD EPYC).", "rev-vdW-DF2 single point on a molecule in its crystal's shape, in VASP (23 atoms): 99 s on 16 vCPUs (AMD EPYC).", "a search of a molecule's shapes, with the learned potential OrbMol-v2 (23 atoms): 35 s on 8 vCPUs (AMD EPYC).", "rev-vdW-DF2 relaxation of a molecule in VASP, 2 runs (23 atoms): 286 to 446 s each on 16 vCPUs (AMD EPYC, Intel Xeon).", "rev-vdW-DF2 force constants of a molecule by finite differences in VASP (23 atoms): 3,120 s on 16 vCPUs (AMD EPYC).", "single points on a molecule, up to r²SCAN+rVV10, in VASP (23 atoms): 195 s on 16 vCPUs (Intel Xeon).", "single points on a molecule, up to PBE0, in VASP (23 atoms): 125 s on 16 vCPUs (AMD EPYC)."]}